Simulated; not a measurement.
{"formula": "MoFe2P12", "space_group": "Pbcn", "property": "refractive index and optical absorption", "method": {"name": "r²SCAN by independent particles, moved to HSE06's gap, without excitons, local fields, phonons or spin–orbit coupling", "program": "dft", "known_error": "In our tests on 54 crystals with direct gaps over 1.2 eV, it missed the refractive index measured below the gap by 3% on average, while Abbe numbers were about a quarter too high, and absorption near the edge was often only half the measured."}, "notes": ["The onsets share the error of HSE06's gap. In our tests on eight compounds of Cr, Fe, Co or Ni without moments, HSE06's gap was always wider than the measured one, by 0.5 to 2.3 eV, about as much as it lay above plain r²SCAN's.", "Coordinates of k are in the reciprocal axes of the conventional cell.", "The remaining notes are on the crystal's structure and ground state.", "r²SCAN puts the magnetic metals Cr, Fe and Co too low in energy beside many of their compounds, so one that has been made can seem unstable, most of all where that element is among its competing phases."], "caution": "Some of these results are doubtful; see the notes after them.", "values": {"refractive_index_at_long_wavelengths": 4.12, "electronic_permittivity": 16.9, "refractive_index_at_589_nm": 4.73, "refractive_index_at_589_nm_by_polarisation": {"along a": 4.82, "along b": 4.76, "along c": 4.6}, "birefringence_at_long_wavelengths": 0.041, "birefringence_at_589_nm": 0.221, "abbe_number": null, "onset_of_direct_absorption_at_1_per_μm_eV": 1.2, "onset_above_band_gap_eV": 0.56, "onset_of_direct_absorption_at_10_per_μm_eV": 2.0, "direct_absorption_at_589_nm_per_μm": 13, "efficiency_of_an_ideal_solar_cell_0.5_μm_thick_by_direct_absorption_percent": 13.6}, "structure": {"cell": {"a": 13.734, "b": 5.676, "c": 11.102}, "sites": [["Mo", "4c", 0, 0.1001, 0.25], ["Fe", "8d", 0.1505, 0.3961, 0.5417], ["P", "8d", 0.0081, 0.2461, 0.6012], ["P", "8d", 0.0872, 0.4381, 0.3559], ["P", "8d", 0.0917, 0.235, 0.0609], ["P", "8d", 0.1686, 0.016, 0.8044], ["P", "8d", 0.1893, 0.3807, 0.7295], ["P", "8d", 0.2025, 0.0315, 0.5002]], "relaxed_in": "r²SCAN", "starting_structure": "a measured one from the Crystallography Open Database"}, "ground_state": {"method": "r²SCAN", "program": "dft", "energy_above_hull_meV_per_atom": 3, "magnetic_order": "none"}, "notes_on_the_results": {"notes": ["Every transition is moved up by 0.49 eV, which makes the least direct gap 1.02 eV, as in HSE06. The band gap in HSE06 is 0.64 eV, and without phonons nothing is absorbed between the two.", "The transition across r²SCAN's least direct gap, at a point near k = (0, 0.42, 0), is forbidden or nearly so: its Kane energy 2|p|²/m is under 0.01 eV. The first transition at that point whose mean Kane energy is 1 eV or more lies 1.76 eV higher.", "Some polarisation reaches 1 per μm at 1.08 eV, and at 1.26 eV all of them do, a spread of 0.18 eV. By axis, it is first reached at 1.08 eV along a, 1.25 eV along b and 1.26 eV along c. In between, the strongest absorption falls back to 1.0 per μm, at 1.16 eV.", "Up to 8 eV, the mean ε₂, smoothed, has a peak of 26 at 4.6 eV.", "Light of 589 nm lies above the direct gap, so the index there is the real part of a complex one, which we haven't tested and which can change fast with the wavelength. The mean index rises by 0.2985 from 656 to 486 nm, for an Abbe number of 12.5, which doesn't count, since the crystal absorbs at or near those wavelengths.", "Sunlight (AM1.5G) offers 61.1 mA/cm² above the band gap of 0.64 eV, of which a film 500 nm thick on a mirror, with no reflection at its front, absorbs 41.2 by direct transitions. With only the radiative loss of a perfect absorber with that gap, a film's efficiency would be 13.6%. With so indirect a gap a real film also absorbs with a phonon's help, as silicon does, and could be far more efficient.", "If this gap lies between the filled and the empty d levels of Fe, HSE06 may overstate it, since in pyrite it sets such levels over 1 eV farther apart than GW does (Zhang and Jiang, 2021, Front. Chem. 9, 747972). The onsets would then be too high, and the index too low.", "The remaining notes are on the crystal's structure and ground state.", "In r²SCAN, a gap as narrow as this crystal's is often half the real one, or less."]}, "run_times": {"this_property": ["HSE06 single point with band energies (60 atoms, 8 k-points, bands at 4 k-points): 59 s on 32 vCPUs (AMD EPYC).", "r²SCAN single point with independent-particle optics, 2 runs (60 atoms, 40 k-points): 56 s (1 k-point for the optics, 137 empty bands) and 30 min (242 empty bands) on 16 vCPUs (AMD EPYC).", "Together these used 8.6 vCPU-hours."]}}